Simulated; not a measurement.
{"formula": "La2GaAl7", "space_group": "P-4m2", "property": "electric field gradients and quadrupole couplings", "method": {"name": "r²SCAN", "program": "dft", "known_error": "In our tests on 74 crystals, 83 quadrupole couplings of various elements lay typically 10% from the measured ones, and within 25% four times in five, though small ones can be far off."}, "notes": ["The gradients are for atoms at rest. Vzz is the tensor's principal value of largest size. A coupling is the size of eQVzz/h, for the isotope's tabulated quadrupole moment Q (Stone, IAEA, INDC(NDS)-0833, 2021). A site's number counts its element's sites in the structure's order."], "caution": "Some of these results are doubtful; see the notes after them.", "values": {"sites": {"La": {"Vzz_1e21_V_per_m2": 3.52, "asymmetry": 0.22, "isotope": "139La", "quadrupole_coupling_size_MHz": 17.6, "highest_NQR_line_MHz": 3.74}, "Ga": {"Vzz_1e21_V_per_m2": -4.97, "asymmetry": 0.0, "isotope": "69Ga", "quadrupole_coupling_size_MHz": 20.6, "highest_NQR_line_MHz": 10.3}, "Al1": {"Vzz_1e21_V_per_m2": -2.08, "asymmetry": 0.0, "Vzz_axis": "along c", "isotope": "27Al", "quadrupole_coupling_size_MHz": 7.39, "highest_NQR_line_MHz": 2.22}, "Al2": {"Vzz_1e21_V_per_m2": -1.71, "asymmetry": 0.0, "Vzz_axis": "along c", "isotope": "27Al", "quadrupole_coupling_size_MHz": 6.07, "highest_NQR_line_MHz": 1.82}, "Al3": {"Vzz_1e21_V_per_m2": -1.77, "asymmetry": 0.0, "Vzz_axis": "along c", "isotope": "27Al", "quadrupole_coupling_size_MHz": 6.26, "highest_NQR_line_MHz": 1.88}, "Al4": {"Vzz_1e21_V_per_m2": -0.05, "asymmetry": 0.65, "Vzz_axis": "at right angles to c", "isotope": "27Al", "quadrupole_coupling_size_MHz": 0.19, "highest_NQR_line_MHz": 0.053}, "Al5": {"Vzz_1e21_V_per_m2": 0.8, "asymmetry": 0.79, "Vzz_axis": "at right angles to c", "isotope": "27Al", "quadrupole_coupling_size_MHz": 2.82, "highest_NQR_line_MHz": 0.773}}}, "structure": {"cell": {"a": 4.404, "c": 10.918}, "sites": [["La", "2g", 0, 0.5, 0.2486], ["Ga", "1a", 0, 0, 0], ["Al", "1b", 0.5, 0.5, 0], ["Al", "1c", 0.5, 0.5, 0.5], ["Al", "1d", 0, 0, 0.5], ["Al", "2g", 0, 0.5, 0.6346], ["Al", "2g", 0, 0.5, 0.8694]], "relaxed_in": "r²SCAN", "starting_structure": "a calculated one from the Alexandria database"}, "ground_state": {"method": "r²SCAN", "program": "dft", "energy_above_hull_meV_per_atom": 33, "magnetic_order": "none"}, "notes_on_the_results": {"notes": ["By Löwdin's projections, Al1's p orbital along the axis of Vzz holds 0.80 electrons, and the two across it 0.64 each on average; Al2's p orbital along the axis of Vzz holds 0.80 electrons, and the two across it 0.67 each on average; Al3's p orbital along the axis of Vzz holds 0.80 electrons, and the two across it 0.66 each on average. These counts move charge from anions to cations, so they compare only between sites with like neighbours, and to about 0.03 electron. In our tests an imbalance of under 0.2 electron followed the gradient poorly.", "At La and Ga, a coarser mesh of k-points may change the gradient by up to a quarter, or by 0.04 × 10²¹ V/m² where it is small.", "The remaining notes are on the crystal's structure and ground state.", "Another structure of this formula, one built by analogy with a form of La₂CuAl₇, in space group P4mm, lies 30 meV per atom below the crystal."]}, "run_times": {"this_property": ["r²SCAN single point with electric field gradients (10 atoms, 1,960 k-points): 9 s on 16 vCPUs (AMD EPYC).", "r²SCAN single point with electric field gradients (10 atoms, 800 k-points): 54 s on 4 vCPUs (Intel Xeon).", "r²SCAN single point (10 atoms, 384 k-points): 28 s on 4 vCPUs (Intel Xeon).", "Together these used 7.9 vCPU-minutes."]}}